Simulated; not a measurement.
{"formula": "Ce3AlS6", "space_group": "Cmc2_1", "property": "effective masses", "method": {"name": "r²SCAN without spin–orbit coupling or phonons, as the bare bands' conductivity masses, averaged over each edge's carriers at 300 K", "program": "The DFT code and BoltzTraP2 26.3.1"}, "notes": ["A carrier's mass is the harmonic mean over directions.", "The distance to the next band is the least at one k-point, among the states within 0.1 eV of the edge.", "A density-of-states mass is that of one band with both spins which would hold as many carriers.", "The moments are held in their order, which a real crystal may have lost at 300 K. Another order, even of nearly the same energy, can halve or double a heavy mass.", "Values are capped at 50 mₑ. A heavier mass is only rough, and the interpolation's noise can make it far too light.", "Coordinates of k are in the reciprocal axes of the conventional cell.", "The remaining notes are on the crystal's structure and ground state.", "r²SCAN leaves the 4f electron of trivalent Ce at the Fermi level, which can make an insulator a metal. A partly filled 4f shell has several states in r²SCAN, and a calculation can end in one that is up to 0.1 eV per atom above the lowest.", "Beside the open 4f shell of trivalent Ce, Eu or Yb, the gap in r²SCAN usually opens at the 4f levels, and was 4 to 8 times too narrow in our tests on five oxides.", "r²SCAN can choose the wrong magnetic order, or give one to a crystal that really has none."], "caution": "Some of these results are doubtful; see the notes after them.", "structure": {"cell": {"a": 11.071, "b": 13.804, "c": 6.659}, "sites": [["Ce", "4a", 0, 0.1038, 0], ["Ce", "8b", 0.1855, 0.398, 0.068], ["Al", "4a", 0, 0.3031, 0.6164], ["S", "4a", 0, 0.2846, 0.2798], ["S", "4a", 0, 0.4565, 0.7438], ["S", "8b", 0.161, 0.0223, 0.2847], ["S", "8b", 0.1598, 0.2374, 0.7765]], "relaxed_in": "r²SCAN", "starting_structure": "a calculated one from the Alexandria database"}, "values": {"electron_mass_mₑ": 12, "electron_masses_by_direction_mₑ": {"along a": 9.0, "along c": 11, "along b": 20}, "electron_density_of_states_mass_mₑ": 6.7, "effective_density_of_conduction_states_at_300_K_per_cm3": 4.3e+20, "conduction_bottom_at": "near k = (0, 1, 0.31)", "distance_to_the_next_conduction_band_of_its_spin_eV": 0.0, "distance_to_the_conduction_bottom_of_the_other_spin_eV": 0.4, "hole_mass_mₑ": "over 50", "hole_masses_by_direction_mₑ": {"along c": "over 50", "along b": "over 50", "along a": "over 50"}, "hole_density_of_states_mass_mₑ": 17, "effective_density_of_valence_states_at_300_K_per_cm3": 1.8e+21, "valence_top_at": "zone-boundary point k = (0.5, 0.5, 0)", "distance_to_the_next_valence_band_of_its_spin_eV": 0.0, "distance_to_the_valence_top_of_the_other_spin_eV": 1.54}, "ground_state": {"method": "r²SCAN", "program": "dft", "energy_above_hull_meV_per_atom": 0, "magnetic_order": "ferromagnetic", "kind_of_order_is_decided_in_this_method": false}, "notes_on_the_results": {"notes": ["Holes, whose edge lies at the zone-boundary point k = (0.5, 0.5, 0): 85 mₑ along c, 1200 along b and 1200 along a, with a harmonic mean of 220. Their density-of-states mass, that of one band with both spins which would hold as many carriers as all their valleys do, is 17.1 mₑ. At the edge's own wavevector, the next band of its spin lies 0.03 eV lower. Among the states within 0.1 eV of the edge, that vertical distance falls to zero. The other spin's edge lies about 1.54 eV lower.", "HSE06 puts the conduction bottom at zone-boundary point k = (0, 1, 0), so the electrons' masses may differ from these.", "HSE06 puts the valence top at zone-boundary point k = (0, 1, 0), so the holes' masses may differ from these.", "The gap of these bands, 0.71 eV, is well under HSE06's, 2.75, so their edges may be other states than the real ones, or have other shapes.", "The conduction band may be cerium's 4f, which r²SCAN misplaces.", "The remaining notes are on the crystal's structure and ground state.", "The magnetic order is undecided, since the lowest states are too close to rank with confidence."], "on_the_method": {"known_error": "We have no test on magnets or on bands as narrow as its electrons' and holes', whose masses depend strongly on the functional, and whose real carriers often hop as small polarons."}}, "run_times": {"this_property": ["r²SCAN single point with band energies, 5 runs (20 atoms, 96 k-points, spin-polarised): from 6.0 min (bands at 142 k-points) to 19 min (bands at 320 k-points) on 16 vCPUs, summing to 63 min.", "BoltzTraP2, band interpolation and Boltzmann transport (20 atoms, 25 bands, 129 irreducible k-points): 8 s on 4 vCPUs (AMD EPYC).", "Together these used 17 vCPU-hours."]}}